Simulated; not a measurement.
{"formula": "V2Ru2Ga", "space_group": "Cmcm", "property": "electric field gradients and quadrupole couplings", "method": {"name": "r²SCAN", "program": "dft", "known_error": "In our tests on 74 crystals, none a known magnet or with a U, 83 quadrupole couplings lay typically 10% from the measured ones, but small ones can be far off, and in four salts with nearly degenerate d orbitals Fe's Mössbauer splittings were mostly 1.6 to 3 times too large."}, "notes": ["The gradients are for atoms at rest. Vzz is the tensor's principal value of largest size. A coupling is the size of eQVzz/h, for the isotope's tabulated quadrupole moment Q (Stone, IAEA, INDC(NDS)-0833, 2021). A site's number counts its element's sites in the structure's order.", "The gradients are those of the magnetic state, whose order, uneven filling of the orbitals or slight distortion can give a site a gradient or an asymmetry that the structure's symmetry forbids. Where it makes a site's atoms differ, the largest is given. An NQR line leaves out the hyperfine field of that order, which would split it."], "caution": "Some of these results are doubtful; see the notes after them.", "values": {"sites": {"V1": {"Vzz_1e21_V_per_m2": 1.03, "asymmetry": 0.82, "isotope": "51V", "quadrupole_coupling_size_MHz": 1.29, "highest_NQR_line_MHz": 0.257}, "V2": {"Vzz_1e21_V_per_m2": -2.12, "asymmetry": 1.0, "isotope": "51V", "quadrupole_coupling_size_MHz": 2.67, "highest_NQR_line_MHz": 0.51}, "Ru1": {"Vzz_1e21_V_per_m2": 5.06, "asymmetry": 0.04, "isotope": "101Ru", "quadrupole_coupling_size_MHz": 56.3, "highest_NQR_line_MHz": 16.9}, "Ru2": {"Vzz_1e21_V_per_m2": -4.01, "asymmetry": 0.55, "isotope": "101Ru", "quadrupole_coupling_size_MHz": 44.6, "highest_NQR_line_MHz": 12.7}, "Ga": {"Vzz_1e21_V_per_m2": 3.73, "asymmetry": 0.91, "Vzz_axis": "along a", "isotope": "69Ga", "quadrupole_coupling_size_MHz": 15.4, "highest_NQR_line_MHz": 8.71}}}, "structure": {"cell": {"a": 3.011, "b": 21.22, "c": 4.189}, "sites": [["V", "4c", 0, 0.0519, 0.25], ["V", "4c", 0, 0.2461, 0.25], ["Ru", "4c", 0, 0.4536, 0.25], ["Ru", "4c", 0, 0.6473, 0.25], ["Ga", "4c", 0, 0.8489, 0.25]], "relaxed_in": "r²SCAN", "starting_structure": "a calculated one from the Alexandria database"}, "ground_state": {"method": "r²SCAN", "program": "dft", "energy_above_hull_meV_per_atom": 79, "magnetic_order": "antiferromagnetic", "kind_of_order_is_decided_in_this_method": false}, "notes_on_the_results": {"notes": ["By Löwdin's projections, Ga's p orbital along the axis of Vzz holds 0.75 electrons, and the two across it 0.91 each on average. These counts move charge from anions to cations, so they compare only between sites with like neighbours, and to about 0.03 electron. In our tests an imbalance of under 0.2 electron followed the gradient poorly.", "At V1, V2, Ru1 and Ru2, a coarser mesh of k-points may change the gradient by up to a quarter, or by 0.04 × 10²¹ V/m² where it is small.", "Where the asymmetry is near 1, Vzz's sign and axis say little.", "The remaining notes are on the crystal's structure and ground state.", "The magnetic order is undecided, since the lowest states are too close to rank with confidence. Only some starts reach its moments, and DFT often gives such a metal moments that the real one lacks, so this one's may not be real."]}, "run_times": {"this_property": ["r²SCAN single point with electric field gradients, 2 runs (10 atoms, spin-polarised): 4.2 min (1,875 k-points) and 8.2 min (3,200 k-points) on 16 vCPUs (AMD EPYC).", "r²SCAN single point (10 atoms, 720 k-points, spin-polarised): 2.2 min on 16 vCPUs (Intel Xeon).", "Together these used 3.9 vCPU-hours."]}}